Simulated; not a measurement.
{"formula": "LaMgAg2In2", "space_group": "P-3m1", "property": "plasma frequency and Fermi velocity", "method": {"name": "r²SCAN", "program": "The DFT code and BoltzTraP2 26.3.1", "known_error": "In our tests on 28 metals, its plasma frequencies missed the measured ones by 13% in the median and were mostly too high, most of all in the magnets Fe and FeSn, at 1.7 and 2.6 times the measured."}, "notes": ["BoltzTraP2 interpolated the bands from 506 irreducible k-points. The sums over the Fermi surface are at 300 K, without spin–orbit coupling. The plasma frequency is Drude's, unscreened. All electrons are taken to have one mean free path λ, which isn't calculated. Correlations that make electrons heavier are left out."], "structure": {"cell": {"a": 4.717, "c": 7.434}, "sites": [["La", "1a", 0, 0, 0], ["Mg", "1b", 0, 0, 0.5], ["Ag", "2d", "1/3", "2/3", 0.3233], ["In", "2d", "1/3", "2/3", 0.7294]], "relaxed_in": "r²SCAN", "starting_structure": "a calculated one from the Alexandria database"}, "values": {"plasma_frequency_eV": 4.71, "rms_fermi_velocity_1e5_m_per_s": 5.85, "resistivity_times_mean_free_path_1e-16_ohm_m2": 13.8, "lowest_plasma_frequency_eV": 4.22, "highest_plasma_frequency_eV": 4.94, "resistivity_times_mean_free_path_along_best_axis_1e-16_ohm_m2": 13.0, "resistivity_times_mean_free_path_along_worst_axis_1e-16_ohm_m2": 15.9}, "ground_state": {"method": "r²SCAN", "program": "dft", "energy_above_hull_meV_per_atom": 50, "magnetic_order": "none"}, "notes_on_the_results": {"notes": ["The plasma frequency is 4.94 eV in the ab plane and 4.22 along c, with a root mean square of 4.71. On their own k-mesh, these sums have 0.59 states per eV and atom at the Fermi level.", "The resistivity times λ is 13.0 × 10⁻¹⁶ Ω m² in the ab plane and 15.9 along c, with a harmonic mean of 13.8."]}, "run_times": {"this_property": ["r²SCAN single point with band energies, 2 runs (6 atoms, 450 k-points): 13 s (bands at 80 k-points) and 18 s (bands at 173 k-points) on 4 vCPUs (AMD EPYC).", "r²SCAN single point with band energies, 3 runs (6 atoms, 450 k-points): from 11 s to 11 s (both of those: bands at 320 k-points) on 16 vCPUs (AMD EPYC), summing to 33 s.", "BoltzTraP2, band interpolation and Boltzmann transport, 3 runs (6 atoms, 5 bands): from 11 s (80 irreducible k-points) to 11 s (506 irreducible k-points) on 4 vCPUs (Intel Xeon), summing to 33 s.", "Together these used 13 vCPU-minutes."]}}